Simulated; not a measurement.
{"formula": "Mg3SeS2", "space_group": "Immm", "property": "self-trapping of a carrier as a small polaron", "of": {"carrier": "electron"}, "method": {"name": "r²SCAN supercell at one k-point, searched from several distortions in PBEsol, with the carrier's self-interaction avoided by taking its energy from an orbital of the distorted, neutral cell and its forces from a run with a twentieth of it", "program": "VASP 6.6.1, with our DFT code for the permittivities", "known_error": "In 34 cases in oxides and halides, of which only three were free holes, it agreed with measurement on whether a carrier traps itself."}, "notes": ["A starting distortion around a single atom was calculated for Mg, and for no other element.", "The remaining notes are on the crystal's structure and ground state.", "The gap in r²SCAN is typically 20 to 30% too narrow, by our tests."], "values": {"trapping_energy_eV": 0.0}, "structure": {"cell": {"a": 3.74, "b": 5.302, "c": 11.236}, "sites": [["Mg", "2a", 0, 0, 0], ["Mg", "4i", 0, 0, 0.3254], ["Se", "2d", 0.5, 0, 0.5], ["S", "4j", 0.5, 0, 0.1665]], "relaxed_in": "r²SCAN", "starting_structure": "a calculated one from the Alexandria database"}, "ground_state": {"method": "r²SCAN", "program": "our DFT code", "energy_above_hull_meV_per_atom": 15, "magnetic_order": "none"}, "notes_on_the_results": {"notes": ["The supercell has 54 atoms, and its images lie 11.2 Å apart. In that cell, at one mean-value k-point, away from Γ, VASP relaxed three starting distortions with PBEsol, in which none bound the electron, and then the likeliest of them with r²SCAN. In r²SCAN, at that k-point, the undistorted cell's lowest empty orbital is 76% on Mg, 14% on Se and 11% on S, counting only what lies within spheres about the atoms, which would miss much of it if it is s-like.", "No self-trapped electron was found. From the likeliest starting structure it spread too far to count as localised in both functionals, even when the forces that it exerts on the atoms were artificially increased. So the trapping energy is given as 0. A large polaron, wider than the cell, isn't ruled out."]}, "run_times": {"this_property": ["Our DFT code, r²SCAN single point (6 atoms, 72 k-points): 7 s on 4 vCPUs (AMD EPYC).", "Our DFT code, r²SCAN DFPT Γ-point phonons, permittivity and Born charges with their ground state (6 atoms, 135 k-points, further k-points of its own for the field's response): 13 s on 16 vCPUs (AMD EPYC)."]}}